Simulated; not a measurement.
{"formula": "Rb2ZrBr8", "space_group": "C2/m", "property": "band gap", "method": {"name": "HSE06, without phonons or spin–orbit coupling, but for the values that name the coupling", "program": "dft", "known_error": "In our tests on 150 semiconductors to which it gave 1 to 4 eV, HSE06 missed the measured gap by 0.3 eV on average, and was up to about 1 eV too narrow in ionic ones."}, "notes": ["HSE06's band edges were sought on its k-mesh, at points where the ground state's bands lie at or near their edges, and where its own levels pointed to a narrower gap. So a place that symmetry doesn't fix is usually taken from those bands, and is only rough.", "Coordinates of k are in the reciprocal axes of the conventional cell."], "structure": {"cell": {"a": 11.381, "b": 10.979, "c": 8.141, "beta": 121.73}, "sites": [["Rb", "4i", 0.205, 0, 0.6173], ["Zr", "2a", 0, 0, 0], ["Br", "4i", 0.2703, 0, 0.261], ["Br", "4i", 0.4377, 0, 0.0827], ["Br", "8j", 0.032, 0.1671, 0.7948]], "relaxed_in": "r²SCAN+rVV10", "starting_structure": "a calculated one from the Alexandria database"}, "values": {"band_gap_eV": 2.92, "gap_type": "indirect", "valence_top_at": "zone-boundary point k = (0, 1, 0)", "conduction_bottom_at": "zone-boundary point k = (0.5, 0.5, −0.5)", "least_direct_gap_eV": 2.97, "least_direct_gap_at": "near k = (0.5, 0, 0.07)", "band_gap_with_spin_orbit_eV": 2.9}, "ground_state": {"method": "r²SCAN+rVV10", "program": "dft", "energy_above_hull_meV_per_atom": 91, "band_gap_eV": 2.11, "magnetic_order": "none"}, "notes_on_the_results": {"notes": ["The gap with spin–orbit coupling is HSE06's, less the 0.02 eV that the coupling takes from the gap in r²SCAN on this structure."]}, "run_times": {"this_property": ["HSE06 single point with band energies (11 atoms, 3×3×3 k-mesh, bands at 7 k-points): 24 s on 16 vCPUs (Intel Xeon).", "r²SCAN single point, 2 runs (11 atoms): 6 s (24 k-points) and 20 s (100 k-points) on 4 vCPUs (Intel Xeon).", "r²SCAN single point with band energies, 2 runs (11 atoms, 24 k-points): 11 s (bands at 47 k-points) and 13 s (bands at 69 k-points) on 16 vCPUs (Intel Xeon).", "r²SCAN+SOC single point with band energies (11 atoms, 24 k-points, with a search for the band edges over many further k-points): 17 s on 16 vCPUs (Intel Xeon).", "Together these used 19 vCPU-minutes.", "Of these, the runs added for a study of the band edges with spin–orbit coupling (methods run: r²SCAN, r²SCAN+SOC) used 13 vCPU-minutes.", "A calculation may also rest on runs that weren't added for it."]}}